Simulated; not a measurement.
{"material": "Al0.75Sc0.25N with Hf on 12.5% of the cation sites and compensating vacancies on 4.17% of the cation sites, stress-free", "wanted": "its permittivity, stiffness and piezoelectric constants", "series": ["Wurtzites with 6 Hf on cation sites and 2 cation vacancies, in a cell of 48 formula units, stress-free: the host changes", "Al0.75Sc0.25N with 3n Hf on cation sites and n cation vacancies, in a cell of 48 formula units, stress-free: the number n changes", "Al0.75Sc0.25N with 6 X on cation sites and 2 cation vacancies, in a cell of 48 formula units, stress-free: the element X changes"], "method": "Plane-wave PAW DFT in our DFT code, at 0 K, in a neutral periodic cell of 48 formula units, Al28Sc12Hf6N48, with a smooth cutoff centred at 570 eV (510 in HSE06). Structures were searched with the learned potential PET-MAD, and relaxed on the forces of r²SCAN+rVV10. The cations are in one fixed quasi-random arrangement. Vacancies and guest anions are on the lowest sites that a search of the stress-free phase found. The cell's a and c are relaxed, and it keeps its hexagonal shape. Values in r²SCAN, PBEsol, LDA and HSE06 are each relaxed again in that functional, on its own lattice. Gaps are between the last filled and the first empty level on four k-points that include Γ, after a search for lower electronic states. Optical permittivities and Born charges are by perturbation theory, on k-points that our DFT code refines. The ions' harmonic response, the stiffness and the Berry phases are by finite differences on the k-point (¼, ¼, ¼), and in HSE06 on those four points.", "definitions": "Permittivities are relative and at fixed strain, stiffnesses are at fixed field, and piezoelectric constants are the proper ones. All are those of one domain, with no part from moving walls, hopping defects or a change of phase. Axis 3 is c, from a cation to the anion that it bonds along c, and the tensors are averaged about it. d33f = e33/C33 and e31f = e31 − e33·C13/C33 are a clamped film's, kt² = e33²/(e33² + ε₀·ε33·C33), and the sound speed is the longitudinal one at open circuit. The effective polar frequency is that at which one vibration with all the Born charges' strength would give the ions' part of the permittivity. The shifts are means along axis 3, for a field or a strain along it, and linearity is tested only there. Coordinations are Hoppe's effective ones.", "known_errors": ["Mean errors of r²SCAN+rVV10 against measurements at room temperature, with marks that were set beforehand: undoped wurtzites' stiffness, 5% on 15 values (mark 10%); undoped wurtzites' piezoelectric constants, 17% on 6 values (mark 20%); undoped wurtzites' static permittivity, 8% on 5 values (mark 15%); AlScN's stiffness, 5% on 14 values (mark 10%) and 8% on 6 changes with doping (mark 50%); AlScN's piezoelectric constants e, 10% on 11 values (mark 20%) and 22% on 2 changes with doping (mark 50%); AlScN's piezoelectric constants d, 13% on 7 values (mark 30%); d33 in wurtzite alloys other than AlScN, 57% on 4 values (mark 30%), which misses; their gain in d33, 37% on 6 changes with doping (mark 50%); AlN alloys' coupling, 36% on 7 values (mark 30%) and 65% on 2 changes with doping (mark 50%), which misses; AlN alloys' sound speed, 6% on 5 values (mark 7%) and 20% on 3 changes with doping (mark 50%); AlN alloys' static permittivity, 19% on 8 values (mark 20%); wurtzites' optical permittivity, 12% on 11 values (mark 10%) and 37% on 5 changes with doping (mark 50%), which misses.", "For AlN and its alloys alone, the sizes were off by these amounts: static permittivity −35 to +15% (9 values); constants e −13 to +24% (14 values); constants d −22 to +28% (9 values); coupling −4 to +94% (7 values); stiffness −16 to +14% (19 values); optical permittivity −6 to −3% (3 values).", "Most alloys' measured values are films' or resonators', and laboratories differ by up to about half, so that error may not all be the method's. Strained films, GaN's piezoelectric constants and hosts other than AlN, GaN and ZnO weren't checked against measurements.", "Against denser k-meshes, in three alloys, the semilocal permittivities, stiffnesses and e33 moved by 0.2% at most, and the shears' e by under 2%.", "In 8 polar cells VASP, along our DFT code's patterns of shifts, differed on average by 12.6% in the ions' part of ε33, 1.2% in e33 and 0.3% in C33.", "In 12 nitride alloys, the standard deviation between two or three quasi-random arrangements was 0 to 8% in e33, 1 to 12% in d33f and 0 to 5% in ε33."], "phases": {"wurtzite": {"static_permittivity_33": {"r²SCAN+rVV10": 17.15, "r²SCAN": 17.25, "PBEsol": 18.93, "LDA": 18.65, "HSE06": 17.03}, "static_permittivity_11": {"r²SCAN+rVV10": 9.92, "r²SCAN": 9.95, "PBEsol": 10.53, "LDA": 10.38, "HSE06": 9.71}, "optical_permittivity_33": {"r²SCAN+rVV10": 5.49, "r²SCAN": 5.46, "PBEsol": 6.08, "LDA": 6.04, "HSE06": 5.19}, "optical_permittivity_11": {"r²SCAN+rVV10": 5.19, "r²SCAN": 5.17, "PBEsol": 5.67, "LDA": 5.64, "HSE06": 4.93}, "e33_C_per_m2": {"r²SCAN+rVV10": 3.09, "r²SCAN": 3.02, "PBEsol": 3.43, "LDA": 3.58, "HSE06": 3.12}, "e31_C_per_m2": {"r²SCAN+rVV10": -0.66, "r²SCAN": -0.62, "PBEsol": -0.71, "LDA": -0.77, "HSE06": -0.63}, "e15_C_per_m2": {"r²SCAN+rVV10": -0.16, "r²SCAN": -0.15, "PBEsol": -0.16, "LDA": -0.17, "HSE06": -0.15}, "d33_pm_per_V": {"r²SCAN+rVV10": 28.3, "r²SCAN": 26.8, "PBEsol": 42.1, "LDA": 44.3, "HSE06": 29.2}, "d31_pm_per_V": {"r²SCAN+rVV10": -9.4, "r²SCAN": -8.9, "PBEsol": -14.0, "LDA": -14.8, "HSE06": -9.6}, "d15_pm_per_V": {"r²SCAN+rVV10": -1.4, "r²SCAN": -1.4, "PBEsol": -1.5, "LDA": -1.5, "HSE06": -1.3}, "d33f_pm_per_V": {"r²SCAN+rVV10": 15.98, "r²SCAN": 15.6, "PBEsol": 20.75, "LDA": 20.95, "HSE06": 16.44}, "e31f_C_per_m2": {"r²SCAN+rVV10": -2.67, "r²SCAN": -2.53, "PBEsol": -3.32, "LDA": -3.58, "HSE06": -2.69}, "thickness_coupling_kt2_percent": {"r²SCAN+rVV10": 24.5, "r²SCAN": 23.6, "PBEsol": 29.8, "LDA": 31.2, "HSE06": 25.4}, "C33_GPa": {"r²SCAN+rVV10": 194, "r²SCAN": 194, "PBEsol": 165, "LDA": 171, "HSE06": 190}, "C11_GPa": {"r²SCAN+rVV10": 286, "r²SCAN": 285, "PBEsol": 271, "LDA": 284, "HSE06": 287}, "C12_GPa": {"r²SCAN+rVV10": 161, "r²SCAN": 156, "PBEsol": 157, "LDA": 168, "HSE06": 158}, "C13_GPa": {"r²SCAN+rVV10": 126, "r²SCAN": 123, "PBEsol": 126, "LDA": 134, "HSE06": 126}, "C44_GPa": {"r²SCAN+rVV10": 112, "r²SCAN": 111, "PBEsol": 107, "LDA": 112, "HSE06": 114}, "sound_speed_along_c_km_per_s": {"r²SCAN+rVV10": 7.53, "r²SCAN": 7.5, "PBEsol": 7.21, "LDA": 7.31, "HSE06": 7.5}, "gap_eV": {"r²SCAN+rVV10": 2.95, "r²SCAN": 2.98, "PBEsol": 2.5, "LDA": 2.45, "HSE06": 3.77}, "lattice_constants_A": {"r²SCAN+rVV10": [3.331, 4.833], "r²SCAN": [3.333, 4.855], "PBEsol": [3.343, 4.787], "LDA": [3.32, 4.734], "HSE06": [3.335, 4.83]}, "what_explains_them_in_r²SCAN+rVV10": {"c_over_a": 1.451, "mean_u": 0.4185, "least_and_most_buckling_of_a_column_A": [0.07, 0.54], "volume_per_cation_site_A3": 23.22, "density_g_per_cm3": 4.526, "by_element": {"Al": {"coordination": 4.0, "bond_A": 1.905, "bader_charge_e": 2.5, "born_charge_11_33_e": [2.68, 2.83], "shift_against_N_pm_per_MV_per_cm": 0.36, "shift_against_N_pm_per_percent_of_strain": 1.37}, "Hf": {"coordination": 4.4, "bond_A": 2.087, "bader_charge_e": 2.36, "born_charge_11_33_e": [3.69, 4.45], "shift_against_N_pm_per_MV_per_cm": 0.61, "shift_against_N_pm_per_percent_of_strain": 1.88}, "Sc": {"coordination": 4.1, "bond_A": 2.096, "bader_charge_e": 1.89, "born_charge_11_33_e": [3.05, 3.4], "shift_against_N_pm_per_MV_per_cm": 0.63, "shift_against_N_pm_per_percent_of_strain": 2.05}, "N": {"coordination": 3.6, "bond_A": 1.957, "bader_charge_e": -2.22, "born_charge_11_33_e": [-2.79, -3.05]}}, "largest_shear_stress_that_the_held_shape_leaves_GPa": 1.0, "vacancies'_and_guest_anions'_sites": [{"what": "cation vacancy", "bonded_sites": ["N", "N", "N", "N"], "nearest_dopant_A": 3.1, "nearest_vacancy_A": 5.6}, {"what": "cation vacancy", "bonded_sites": ["N", "N", "N", "N"], "nearest_dopant_A": 3.1, "nearest_vacancy_A": 5.6}], "effective_polar_frequency_11_33_per_cm": [595, 412], "ions'_part_of_the_permittivity_33": {"linear": 11.66, "between fields of ±1 MV/cm": 11.64}, "with_the_ions_clamped": {"e33_C_per_m2": -0.33, "C33_GPa": 366}, "ions'_part_of_e33_C_per_m2": {"linear": 3.42, "between strains of ±0.5%": 3.43}}}}, "changes": {"from": "AlN with Sc on 25% of the cation sites, stress-free", "the wurtzite phase's static permittivity along c": {"r²SCAN+rVV10": 5.18, "r²SCAN": 5.27, "PBEsol": 6.13, "LDA": 6.07, "HSE06": 5.17, "methods_agree_on_the_sign": "yes"}, "the wurtzite phase's e33, in C/m²": {"r²SCAN+rVV10": 0.84, "r²SCAN": 0.85, "PBEsol": 1.07, "LDA": 1.09, "HSE06": 0.85, "methods_agree_on_the_sign": "yes"}, "the wurtzite phase's d33 with its plane clamped, in pm/V": {"r²SCAN+rVV10": 6.92, "r²SCAN": 6.94, "PBEsol": 10.2, "LDA": 10.11, "HSE06": 7.24, "methods_agree_on_the_sign": "yes"}, "the wurtzite phase's thickness coupling kt², in %": {"r²SCAN+rVV10": 8.4, "r²SCAN": 8.6, "PBEsol": 11.8, "LDA": 11.7, "HSE06": 8.8, "methods_agree_on_the_sign": "yes"}, "the wurtzite phase's C33, in GPa": {"r²SCAN+rVV10": -54, "r²SCAN": -57, "PBEsol": -59, "LDA": -59, "HSE06": -56, "methods_agree_on_the_sign": "yes"}}, "r²SCAN+rVV10_structure_of_the_wurtzite_phase": {"cell_A": [[9.993, 0.0, 0.0], [0.0, 11.539, 0.0], [0.0, 0.0, 9.666]], "fractional_positions": {"Al": "0.9982 0.0027 0.0064; 0.1629 0.2520 0.0267; 0.9921 0.1535 0.2497; 0.9910 0.9995 0.5083; 0.9965 0.1602 0.7607; 0.0024 0.4876 0.0130; 0.1539 0.9212 0.2582; 0.0052 0.5022 0.4985; 0.1589 0.7558 0.5166; 0.9880 0.6723 0.7673; 0.1563 0.9215 0.7538; 0.3390 0.1631 0.2601; 0.5089 0.4047 0.2706; 0.5100 0.2395 0.5050; 0.3376 0.4989 0.0259; 0.4998 0.7569 0.0043; 0.5090 0.9225 0.2614; 0.5068 0.7602 0.5088; 0.5024 0.9160 0.7523; 0.8402 0.2440 0.0064; 0.6665 0.1616 0.2556; 0.6689 0.0034 0.5119; 0.8337 0.2333 0.5066; 0.6738 0.1603 0.7563; 0.8317 0.7571 0.0122; 0.8288 0.9268 0.2563; 0.6719 0.6799 0.7623; 0.8379 0.9186 0.7584", "Hf": "0.1570 0.2542 0.4625; 0.1701 0.4189 0.7357; 0.0019 0.6665 0.2366; 0.8379 0.4140 0.7168; 0.6708 0.4980 0.9799; 0.8292 0.7527 0.4943", "Sc": "0.1630 0.7536 0.9796; 0.3268 0.0021 0.0052; 0.4977 0.2539 0.9902; 0.3303 0.9859 0.4857; 0.3274 0.1606 0.7344; 0.5126 0.4211 0.7033; 0.3360 0.6833 0.2425; 0.3376 0.5062 0.4629; 0.3403 0.6751 0.7390; 0.6697 0.9984 0.9922; 0.8315 0.4041 0.2703; 0.6545 0.6594 0.2453", "N": "0.9934 0.9960 0.2009; 0.1643 0.2227 0.2246; 0.9844 0.1517 0.4457; 0.1621 0.4244 0.4932; 0.9954 0.0008 0.7033; 0.1450 0.2430 0.6895; 0.0023 0.1657 0.9585; 0.1704 0.4168 0.9628; 0.9871 0.4983 0.2031; 0.1614 0.7691 0.1922; 0.0102 0.6626 0.4525; 0.1380 0.9095 0.4536; 0.0016 0.5210 0.7022; 0.1448 0.7578 0.7196; 0.9802 0.6567 0.9665; 0.1518 0.9287 0.9468; 0.3326 0.9969 0.2320; 0.5013 0.2417 0.2124; 0.3418 0.1666 0.4648; 0.4986 0.3954 0.4678; 0.3297 0.9804 0.7060; 0.5156 0.2363 0.7054; 0.3156 0.1746 0.9530; 0.4889 0.4260 0.9429; 0.3672 0.5082 0.2244; 0.5034 0.7726 0.1967; 0.3314 0.6997 0.4728; 0.5195 0.9178 0.4571; 0.3370 0.5069 0.6908; 0.5207 0.7596 0.7044; 0.3449 0.6628 0.9667; 0.4952 0.9110 0.9455; 0.6663 0.0022 0.2074; 0.8319 0.2305 0.2015; 0.6696 0.1608 0.4539; 0.8636 0.3954 0.4877; 0.6707 0.9971 0.7130; 0.8341 0.2283 0.7012; 0.6807 0.1724 0.9490; 0.8520 0.4010 0.9463; 0.6606 0.4805 0.1948; 0.8308 0.7647 0.2142; 0.6571 0.6807 0.4525; 0.8283 0.9286 0.4544; 0.6818 0.5193 0.7470; 0.8337 0.7563 0.7101; 0.6682 0.6835 0.9665; 0.8487 0.9111 0.9524"}}, "run_times": ["one phase's search with PET-MAD, and its r²SCAN+rVV10 relaxations in our DFT code, 2 runs (94 atoms): 506 to 1,194 s each on 8 vCPUs (AMD EPYC).", "r²SCAN+rVV10 relaxations and responses to fields and strains, for 1 phase, in our DFT code (94 atoms): 661 s on 16 vCPUs (AMD EPYC).", "the phases relaxed again in r²SCAN, in our DFT code, with steps from PET-MAD (94 atoms): 37 s on 8 vCPUs (AMD EPYC).", "r²SCAN relaxations and responses to fields and strains, for 1 phase, in our DFT code (94 atoms): 387 s on 16 vCPUs (AMD EPYC).", "the phases relaxed again in PBEsol, in our DFT code, with steps from PET-MAD (94 atoms): 49 s on 8 vCPUs (AMD EPYC).", "PBEsol relaxations and responses to fields and strains, for 1 phase, in our DFT code (94 atoms): 302 s on 16 vCPUs (AMD EPYC).", "the phases relaxed again in LDA, in our DFT code, with steps from PET-MAD (94 atoms): 46 s on 8 vCPUs (AMD EPYC).", "LDA relaxations and responses to fields and strains, for 1 phase, in our DFT code (94 atoms): 277 s on 16 vCPUs (AMD EPYC).", "HSE06 relaxations and responses to fields and strains, for 1 phase, in our DFT code (94 atoms): 179 s on one H200."]}